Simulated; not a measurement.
{"formula": "Bi3(TeO6)(BO3)", "space_group": "P6_3", "property": "refractive index and optical absorption", "method": {"name": "r²SCAN with spin–orbit coupling, by independent particles, with the shift that would give HSE06's gap without the coupling, and without excitons, local fields or phonons", "program": "dft", "known_error": "In our tests it missed 15 measured gaps of compounds of Tl, Pb or Bi by 0.4 eV on average, mostly too low, and eight refractive indices were 4% too high."}, "notes": ["Each transition is smeared by 0.1 eV, which limits how well an onset is placed.", "The remaining notes are on the crystal's structure and ground state.", "With spin–orbit coupling a gap in r²SCAN is usually too narrow, so it needn't be nearer the real one than the gap without."], "values": {"refractive_index_at_long_wavelengths": 2.2, "electronic_permittivity": 4.83, "refractive_index_at_589_nm": 2.29, "refractive_index_at_589_nm_by_polarisation": {"across c": 2.28, "along c": 2.31}, "birefringence_at_long_wavelengths": 0.02, "birefringence_at_589_nm": 0.03, "abbe_number": 18, "onset_of_direct_absorption_at_1_per_μm_eV": 3.71, "onset_above_band_gap_eV": 0.13, "onset_of_direct_absorption_at_10_per_μm_eV": 4.01, "direct_absorption_at_589_nm_per_μm": 0, "efficiency_of_an_ideal_solar_cell_0.5_μm_thick_by_direct_absorption_percent": 0.5}, "structure": {"cell": {"a": 8.798, "c": 5.87}, "sites": [["Bi", "6c", 0.0491, 0.3466, 0], ["B", "2a", 0, 0, 0.1851], ["Te", "2b", "1/3", "2/3", 0.5275], ["O", "6c", 0.079, 0.1799, 0.6798], ["O", "6c", 0.1249, 0.5842, 0.7161], ["O", "6c", 0.2141, 0.7538, 0.3395]], "relaxed_in": "r²SCAN", "starting_structure": "a measured one from the Crystallography Open Database"}, "ground_state": {"method": "r²SCAN", "program": "dft", "energy_above_hull_meV_per_atom": 0, "magnetic_order": "none"}, "notes_on_the_results": {"notes": ["Every transition is moved up by 0.71 eV, which without the coupling would make the least direct gap 4.14 eV, as in HSE06. The coupling narrows r²SCAN's least direct gap by 0.47 eV, to 2.96 eV, which the shift makes 3.67 eV. It narrows r²SCAN's band gap by 0.45 eV, and the same change turns the 4.03 eV in HSE06 into 3.58 eV.", "Some polarisation reaches 1 per μm at 3.69 eV, and at 3.82 eV all of them do, a spread of 0.13 eV. By axis, it is first reached at 3.69 eV across c and 3.82 eV along c.", "Up to 11 eV, the mean ε₂, smoothed, has peaks of 4.6 at 4.8 eV and 5.1 at 6.6 eV.", "Without the coupling, by the same functional and shift, absorption would reach 1 per μm at 4.16 eV, which is 0.13 eV above its band gap of 4.03 eV; the spread between polarisations would be 0.24 eV; the index at 589 nm would be 2.21; the Abbe number would be 23.3; a film's efficiency would be 0.0%.", "The remaining notes are on the crystal's structure and ground state.", "Without spin–orbit coupling, a wide gap in r²SCAN of an oxide of Bi is typically within about 10% of the measured edge of absorption."]}, "run_times": {"this_property": ["HSE06 single point with band energies (28 atoms, 36 k-points, bands at 4 k-points): 70 s on 16 vCPUs (AMD EPYC).", "r²SCAN+SOC single point with band energies (28 atoms, 36 k-points, with a search for the band edges over many further k-points): 32 s on 16 vCPUs (AMD EPYC).", "r²SCAN+SOC single point with independent-particle optics (28 atoms, 80 k-points, 2,160-point k-mesh for the optics, 168 empty bands): 51 min on 32 vCPUs (AMD EPYC).", "r²SCAN single point with independent-particle optics (28 atoms, 80 k-points, 2,160-point k-mesh for the optics, 84 empty bands): 6.8 min on 16 vCPUs (AMD EPYC).", "r²SCAN single point with independent-particle optics (28 atoms, 80 k-points, 84 empty bands): 16 min on 4 vCPUs (AMD EPYC).", "Together these used 31 vCPU-hours."]}}